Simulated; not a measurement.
{"formula": "Rb3Ce3ZrS8", "space_group": "R-3m", "property": "magnetic ordering temperature, exchange couplings and magnons", "method": {"name": "r²SCAN linear response, with a classical Monte Carlo", "program": "The DFT code and UppASD 6.0.2", "known_error": "Our tests had too few crystals with such spins to give its error."}, "notes": ["These values belong to the calculated collinear order, which may well not be the real one, and another order would have others.", "The spins are turned slightly, with all the electrons free to relax, and the energy is mapped on E = −Σ J e·e over pairs of unit vectors, so a positive J favours parallel spins.", "The response is on a k-mesh of 64 points, with 162 empty bands and a smearing of 0.05 eV.", "The Curie–Weiss temperature is much rougher than an ordering temperature, and can have the wrong sign where couplings compete.", "With the same couplings, quantum spins S would have mean-field and Curie–Weiss temperatures (S + 1)/S times as large as these classical ones.", "The remaining notes are on the crystal's structure and ground state.", "r²SCAN leaves the 4f electron of trivalent Ce at the Fermi level, which can make an insulator a metal. A partly filled 4f shell has several states in r²SCAN, and a calculation can end in one that is up to 0.1 eV per atom above the lowest.", "Beside the open 4f shell of trivalent Ce, Eu or Yb, the gap in r²SCAN+rVV10 usually opens at the 4f levels, and was 4 to 8 times too narrow in our tests on five oxides.", "r²SCAN+rVV10 can choose the wrong magnetic order, or give one to a crystal that really has none."], "caution": "Some of these results are doubtful; see the notes after them.", "values": {"curie_temperature_K": null}, "structure": {"cell": {"a": 8.234, "c": 23.144}, "sites": [["Rb", "9d", 0.5, 0, 0.5], ["Ce", "9e", 0.5, 0, 0], ["Zr", "3a", 0, 0, 0], ["S", "6c", 0, 0, 0.2667], ["S", "18h", 0.1529, 0.8471, 0.0622]], "relaxed_in": "r²SCAN+rVV10", "starting_structure": "a calculated one from the Alexandria database"}, "ground_state": {"method": "r²SCAN+rVV10", "program": "dft", "energy_above_hull_meV_per_atom": 24, "magnetic_order": "ferrimagnetic", "kind_of_order_is_decided_in_this_method": false}, "notes_on_the_results": {"notes": ["Because of the f moments of Ce, none of the figures below is given as a value.", "In this calculation it is an insulator, with a gap of 0.48 eV. That is judged on a k-mesh, between whose points so narrow a gap may close. Its spins are Ce 1.00 μB, with what they induce around them. Spin–orbit coupling is left out, and the functional describes the f moments of Ce badly, so what follows may be far from the truth.", "The chief couplings in meV, each with the first atom's number of such neighbours and how their spins lie: Ce–Ce +0.05 (4 at 4.12 Å, 67% opposed), +0.08 (4 at 7.13 Å, 67% opposed), −0.02 (6 at 8.23 Å, parallel).", "All of one atom's couplings add up to: Ce −0.24 meV. In such a sum each counts as positive where it favours this order. The model fades them out between 7 and 14 Å, and each sum is of the faded ones, though the chief couplings are given whole. Pairs that the crystal's symmetry relates have different couplings in this order, which no Heisenberg model on a rigid lattice would give. The couplings are therefore averaged, and then add up to: Ce −0.28 meV. In the model, parallel spins lie 0.37 meV per spin below this order, with the structure held.", "Cooled in UppASD, the model ends in another collinear order, 0.37 meV per spin below this order. In that state the Ce–Ce pairs at 4.12 Å that are opposed in this order have a mean cosine of +1.00, and the Ce–Ce pairs at 7.13 Å that are opposed in this order have a mean cosine of +1.00. That is for the averaged couplings. With those that were calculated, a small turn lowers this order's energy markedly, so a canted state or another order may lie lower.", "In a classical Monte Carlo (UppASD) the cooled state orders at 1.1 K, against 1.8 K in mean field. That state isn't the collinear order that was calculated. Couplings from small turns may not hold so far from the calculated order, so they suggest only that turning some spins would lower it. In one direction its order has next to no stiffness, since its layers or chains are hardly coupled or since couplings cancel, and a lone layer or chain of such spins never quite orders. So the Monte Carlo's figure is only an estimate: the temperature at which the order spreads across the finite sample that was simulated, or across one of its layers. Whether and where the real crystal orders would depend on its anisotropy and on quantum fluctuations, which are left out. The Curie–Weiss temperature is +1.8 K for these classical spins. In a ferrimagnet the Curie–Weiss temperature describes only the susceptibility far above the transition, and says little about the transition itself.", "In our tests this response put near neighbours' couplings up to about 4 meV too far in favour of the order that it started from. With couplings as weak as these, that can decide whether the order is stable, and raise its temperature and its magnons' energies and speeds.", "The remaining notes are on the crystal's structure and ground state.", "The magnetic order is undecided, since the states that were compared may fill their orbitals differently."]}, "run_times": {"this_property": ["r²SCAN single point (15 atoms, 50 k-points, spin-polarised, light settings): 2.3 min on 16 vCPUs (Intel Xeon).", "r²SCAN single point with exchange couplings (15 atoms, 4×4×4 k-mesh, spin-polarised): 15 min on 32 vCPUs (Intel Xeon).", "UppASD, classical Heisenberg Monte Carlo temperature scan with the model's ground state (3 spins and 99 couplings per cell, supercells of some thousands of spins): 59 s on 16 vCPUs (Intel Xeon).", "Together these used 8.6 vCPU-hours."]}}